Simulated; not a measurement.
{"formula": "Ca3Al2O6", "space_group": "I4/mmm", "property": "point defect", "of": {"defect": "Ca on Al's site"}, "method": {"name": "r²SCAN supercell at one k-point, searched from several starting structures in PBEsol, relaxed in VASP, given its energies by single points in our DFT code, corrected for its size, and set against HSE06's band edges", "program": "VASP 6.6.1 for the supercells' structures, with our DFT code for their energies, our DFT code for the band edges and the permittivity, and pydefect 0.10.1 for the correction", "known_error": "This sort of defect wasn't checked systematically, but donors' levels deeper than 0.1 eV were 0.4 eV from measured ones on average, and anion vacancies' 0.6 eV, and localised holes were up to 0.8 eV too deep; formation energies were 0.5 eV off for Schottky and Frenkel pairs, nearly all in halides, and a like calculation of neutral oxygen vacancies was 0.8 eV off. All those tests but the oxygen vacancies' had VASP's energies for the supercells, and not our DFT code's. The cells weren't relaxed again in our DFT code, which would usually change the energies only slightly."}, "notes": ["Charges from +1 to −1 were calculated, in a supercell of 99 atoms whose images lie 11.0 Å apart. There, at one mean-value k-point, away from Γ, VASP relaxed ten defect structures with PBEsol, and then, with r²SCAN, the best at each charge that the defect held. A relaxation stops, often at its first step in the second functional, once it is predicted to gain under 4 meV more in the first or 8 meV in the second, and that gain is counted. One that runs out of steps may have up to 50 meV left. The size correction (after Kumagai and Oba) uses a static permittivity of 12.1 to 17.3 by axis.", "The remaining notes are on the crystal's structure and ground state.", "The gap in r²SCAN is typically 20 to 30% too narrow, by our tests."], "caution": "Some of these results are doubtful; see the notes after them.", "values": {"host_band_gap_eV": 4.21, "stable_charges": null, "transition_levels": [{"charges": "0/-1", "above_valence_band_eV": null, "below_conduction_band_eV": null}], "formation_energy_with_fermi_level_at_valence_band_top_eV": {"+1": null, "0": 2.73, "-1": 3.55}, "formation_energy_with_fermi_level_in_mid_gap_eV": 1.44, "growth_for_these_energies": {"favours_the_defect": "most", "chemical_potentials_from_elements_at_0_K_eV": {"Ca": -5.34, "Al": -6.8}, "in_equilibrium_with": ["the phases into which the crystal would decompose, in its place", "O₂ gas at 1000 K and 1 bar", "solid CaO from the Materials Project", "solid Ca₂Al₂O₅ from the Materials Project"]}, "opposite_growth": {"chemical_potentials_from_elements_at_0_K_eV": {"Ca": -0.88, "Al": -0.11}, "in_equilibrium_with": ["the phases into which the crystal would decompose, in its place", "solid CaO from the Materials Project", "solid Ca₂Al₂O₅ from the Materials Project", "solid CaAl₂ from the Materials Project"], "adds_to_formation_energy_eV": 2.23}, "unpaired_electrons": {"0": 1, "-1": 0}}, "structure": {"cell": {"a": 3.655, "c": 18.892}, "sites": [["Ca", "2a", 0, 0, 0], ["Ca", "4e", 0, 0, 0.1829], ["Al", "4e", 0, 0, 0.3975], ["O", "4e", 0, 0, 0.3031], ["O", "8g", 0, 0.5, 0.0832]], "relaxed_in": "r²SCAN", "starting_structure": "a calculated one from the Open Quantum Materials Database"}, "ground_state": {"method": "r²SCAN", "program": "our DFT code", "energy_above_hull_meV_per_atom": 42, "magnetic_order": "none"}, "notes_on_the_results": {"notes": ["Aligned by the mean electrostatic potential, HSE06's valence-band top lies 0.82 eV below r²SCAN's, and its conduction-band bottom 0.18 eV above r²SCAN's, whose gap is 3.21 eV with the supercell's settings. Unless it is said below, a deep level stays put while those edges move, so its depth changes by that edge's shift.", "The formation energies and levels are from single points in our DFT code with r²SCAN, at the same k-point, on the structures that VASP relaxed: the perfect cell's and the defect's at charges of +1, 0 and −1, and also as the trapped hole distorts it. The elements' energies are our DFT code's too, as the chemical potentials are. The structures, the spins, the orbitals that decide which states count and the relaxation that follows a capture are VASP's. So are r²SCAN's own gap and band edges above.", "At the level (0/−1) the hole is localised on a single O (one with 2 Al and 4 Ca neighbours). Its energy is taken from the orbital that it empties, in the distorted cell with that orbital filled, since r²SCAN would spread it out, and moves with the valence-band top from r²SCAN to HSE06. In our tests holes that spread this far over their neighbours came out 0.2 to 0.3 eV too deep in a cell of the usual size. It isn't known whether the defect can turn positive, since no starting structure put a second hole into the first one's distortion.", "At a charge of −1, it has 5 O at 2.14 Å, where Al had 5 O at 1.78 to 1.86 Å, and lies 0.3 Å off the site. At a charge of 0 the defect has the localised hole. 44% of its orbital is on one O, with 39% in all on four more O nearby. The first O's 2 bonds to Al, of 1.84 Å, lengthen by 0.03 Å, and its 4 bonds to Ca, of 2.37 to 2.66 Å, lengthen by between 0.02 and 0.10 Å. Farther out, two O at 5.71 to 7.54 Å move most, by 0.14 to 0.18 Å.", "At a charge of +1 it or the atoms near it can rearrange, but the best such structure that was found didn't come out stable: it has 5 O at 2.12 to 2.26 Å, where Al had 5 O at 1.78 to 1.86 Å, and lies 0.3 Å off the site, and one O atom has moved 2.3 Å off its site, and two O have formed a bond of 1.50 Å.", "These energies put the crystal 42 meV per atom above its competing phases of other formulas, so it is taken as level with them, which narrows the chemical potentials' range or fixes them.", "The following capture's numbers are only for information, and aren't settled, since the carrier is loosely trapped, and in GaN such a one's emission came out 0.8 eV too low. At a charge of 0 the defect can capture an electron from the conduction-band bottom, which frees 3.39 eV. The atoms then move, by 2.4 amu^½ Å in mass-weighted distance, and give 0.98 eV to phonons, so the emission peaks at 2.42 eV. Of that relaxation, 0.41 eV is the correction for the cell's size, mostly for the ions' polarisation beyond it. The motion and its forces are only those within the cell. By the forces that set off that motion, the phonons' mean energy is 68 meV, and so the Huang–Rhys factor is 14. That makes the band 0.61 eV wide at half its height in the cold, and 0.65 eV at 300 K. The two states' parabolas cross 1.5 eV up, which is the classical barrier to capture without light. Any error in HSE06's gap passes into these energies.", "Whether the perfect crystal traps a hole as deeply isn't known.", "O₂ is taken as no richer than at 1000 K and 1 bar, and all else is at 0 K. With the Fermi level less than 0.66 eV below the conduction-band bottom its energy is below zero, so it would form until it had pushed the Fermi level back. The supercell's shape and volume were held, and the strain around this Ca reaches its images, so the formation energies may be too high or too low.", "Only the nearest neighbours are listed, so longer bonds may be left out. HSE06 often makes so wide a gap too narrow, by a few tenths of an eV or, in the widest, by over 2 eV, so levels may lie further from one edge or both than is given, and one just inside the true gap may be missed. The edges' error also passes into the formation energies of charged states, and of those with a shallow or localised carrier.", "With two or more holes, this defect may have a lower structure than the search found, since two O atoms can then bond, and not every pair was tried. So the values that this is likeliest to change aren't given, and the others are for the structures that were found."]}, "run_times": {"this_property": ["Our DFT code, r²SCAN single point, 6 runs: from 6 s (11 atoms, 100 k-points) to 71 s (99 atoms, 1 k-point, spin-polarised) on 4 vCPUs (Intel Xeon), summing to 3.5 min.", "Our DFT code, HSE06 single point with band energies (11 atoms, 49 k-points, bands at 1 k-point): 10 s on 16 vCPUs (AMD EPYC).", "Our DFT code, r²SCAN single point with band energies (11 atoms, 144 k-points, bands at 4 k-points): 5 s on 4 vCPUs (Intel Xeon 6975P-C).", "Our DFT code, r²SCAN DFPT Γ-point phonons, permittivity and Born charges with their ground state (11 atoms, 100 k-points, further k-points of its own for the field's response): 15 s on 16 vCPUs (AMD EPYC).", "pydefect, finite-size charge corrections, 18 runs: 2 to 4 s each on 4 vCPUs, summing to 48 s.", "Our DFT code, r²SCAN single point with band energies (11 atoms, 144 k-points, bands at 19 k-points): 9 s on 4 vCPUs (Intel Xeon).", "Its runs, timed or not, include those on the perfect crystal, and any on an element, but not those behind its hull of competing phases."]}}